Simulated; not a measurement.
{"formula": "Hf6GaBi2", "space_group": "P-62m", "property": "relaxed structure and formation energy", "method": {"name": "r²SCAN", "program": "our DFT code", "known_error": "On compounds other than oxides and halides in our tests, it missed measured formation enthalpies by 0.06 eV per atom and volumes by 1.6% on average. Its competing phases and elements may have used any of our builds. Put on one zero, their energies agreed within 0.13 meV per atom in nine of ten, but about one magnetic run in fifty ended in another state."}, "notes": ["A learned potential took the relaxation's first steps, and DFT finished it. No distortion of lower symmetry was looked for, except any that an order of spins or orbitals brings, so the crystal may be unstable against one.", "The values with spin–orbit coupling rest on a further run, with no atom moved. All the others leave it out. In our tests on six compounds, our DFT code and VASP differed by 0.01 eV per atom on average in the coupling's effect on the formation energy.", "The hull is built from a list of measured and predicted phases of these elements, in the same method. Most of those were relaxed by a learned potential and then loosely by DFT, which in a few left the potential's cell as it was.", "In our tests the cohesive energies of 22 transition metals missed by 0.4 eV per atom on average, and a compound carries its elements' errors in proportion.", "Without spin–orbit coupling, which lowers free atoms of Tl, Pb, Bi and Po, the cohesive energy is too high.", "The states at the Fermi level are averaged over about 0.1 eV.", "A label such as Hf1 counts that element's sites, in the structure's order.", "The formation energy is relative to hcp Hf, α-Ga and rhombohedral Bi.", "Our list of phases has no other structure of this formula, so none was compared."], "values": {"formation_energy_eV_per_atom": -0.335, "energy_above_hull_meV_per_atom": 0, "cohesive_energy_eV_per_atom": 5.4, "band_gap_eV": 0.0, "states_at_fermi_level_per_eV_per_atom": 0.29, "unenhanced_sommerfeld_coefficient_mJ_per_K2_per_mol_of_atoms": 0.68, "density_g_per_cm3": 13.1, "volume_Å3_per_atom": 21.95, "magnetic_order": "none", "formation_energy_with_spin_orbit_eV_per_atom": -0.316, "band_gap_with_spin_orbit_eV": 0.0, "states_at_fermi_level_with_spin_orbit_per_eV_per_atom": 0.29, "dimensions_of_bonding": 3, "is_polar": false, "nearest_neighbours_Å": {"Hf–Ga": 2.67, "Hf–Bi": 2.97}, "neighbours": {"Hf1": "1 Ga at 2.96 Å, 4 Bi at 3.07 Å and 6 Hf (4 at 3.26 and 2 at 3.45 Å)", "Hf2": "2 Ga at 2.67 Å (95° apart), 2 Bi at 2.97 Å and 8 Hf (2 at 3.11, 4 at 3.26 and 2 at 3.45 Å)", "Ga": "9 Hf (6 at 2.67 and 3 at 2.96 Å) [tricapped trigonal prism]", "Bi": "9 Hf (3 at 2.97 and 6 at 3.07 Å)"}, "shortest_distances_of_other_pairs_Å": {"Ga–Ga": 3.96, "Bi–Bi": 3.96}, "lowest_mixture_of_other_formulas": [{"formula": "Hf2Bi", "space_group": "C2/m", "share_of_atoms": 0.667, "formation_energy_eV_per_atom": -0.212, "structure_is_from": "the Materials Project"}, {"formula": "Hf2Ga", "space_group": "I4/mcm", "share_of_atoms": 0.333, "formation_energy_eV_per_atom": -0.466, "structure_is_from": "the Materials Project"}], "energy_above_that_mixture_meV_per_atom": -38}, "structure": {"cell": {"a": 7.591, "c": 3.959}, "sites": [["Hf", "3f", 0.3902, 0, 0], ["Hf", "3g", 0.7631, 0, 0.5], ["Ga", "1a", 0, 0, 0], ["Bi", "2d", "1/3", "2/3", 0.5]], "relaxed_in": "r²SCAN", "before_relaxation": {"source": "a calculated one from the Open Quantum Materials Database", "space_group": "P-62m", "cell": {"a": 7.64, "c": 3.952}, "sites": [["Hf", "3f", 0.3889, 0, 0], ["Hf", "3g", 0.7624, 0, 0.5], ["Ga", "1a", 0, 0, 0], ["Bi", "2d", "1/3", "2/3", 0.5]]}}, "notes_on_the_results": {"notes": ["The relaxed crystal is itself among the listed phases, one from Alexandria.", "No lower state came from starting with parallel spins."]}, "run_times": {"relaxation_and_ground_state": ["The learned potential PET-MAD, first guess at the structure, which DFT may not use (9 atoms): 11 s on 4 vCPUs (Intel Xeon).", "Our DFT code, r²SCAN single point, 5 runs (9 atoms): from 17 s (225 k-points, light settings) to 60 s (637 k-points) on 4 vCPUs (Intel Xeon), summing to 2.7 min.", "Our DFT code, r²SCAN relaxation (9 atoms, 250 k-points, 6 steps): 75 s on 4 vCPUs (Intel Xeon).", "Our DFT code, r²SCAN single point with band energies (9 atoms, 270 k-points, bands at 128 k-points): 37 s on 16 vCPUs (Intel Xeon).", "Our DFT code, r²SCAN single point with density of states (9 atoms, 128 k-points, 1,024-point k-mesh for the density of states): 40 s on 4 vCPUs (Intel Xeon).", "Our DFT code, r²SCAN+SOC single point with density of states (9 atoms, 128 k-points, 1,024-point k-mesh for the density of states): 51 s on 16 vCPUs (Intel Xeon).", "Together these used 43 vCPU-minutes."]}}